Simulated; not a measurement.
{"formula": "HfO2", "space_group": "Pca2_1", "property": "Raman spectrum", "method": {"name": "harmonic modes at Γ, from force constants, Born charges and Raman tensors by perturbation theory in r²SCAN, with Placzek's formula for a powder's areas at 532 nm and 300 K, off resonance", "program": "The DFT code, with our own scripts for the modes, their symmetries and their areas", "known_error": "In our tests on 40 insulators, half of 110 measured Raman lines were met within 1.4%, and nine in ten within 7%; the line of largest area was the one that is measured strongest in 8 of 10 crystals (whose spectra we took from memory), and no efficiency was set against a measured one."}, "notes": ["Strongest means of largest area. Widths aren't calculated, and a narrow line may stand taller.", "Stability away from Γ wasn't calculated.", "The values leave out spin–orbit coupling.", "The remaining notes are on the crystal's structure and ground state.", "The gap in r²SCAN is typically 20 to 30% too narrow, by our tests."], "caution": "Some of these results are doubtful; see the notes after them.", "structure": {"cell": {"a": 5.247, "b": 5.03, "c": 5.059}, "sites": [["Hf", "4a", 0.0325, 0.233, 0], ["O", "4a", 0.133, 0.43, 0.3604], ["O", "4a", 0.2321, 0.9612, 0.7499]], "relaxed_in": "r²SCAN", "starting_structure": "a calculated one from the Materials Project"}, "values": {"lines_allowed_by_symmetry": 33, "strongest_line_cm-1": 380, "strongest_line_percent_of_area": 11, "strongest_line_efficiency_1e-9_per_cm_per_sr": 52, "total_efficiency_1e-9_per_cm_per_sr": 490, "lines": [{"frequency_cm-1": 122, "symmetry": "A1", "area_percent_of_strongest": 70, "kinetic_energy_and_motion": "Hf 73%, O 27%"}, {"frequency_cm-1": 160, "symmetry": "A1", "area_percent_of_strongest": 90, "kinetic_energy_and_motion": "O 61%, Hf 39%"}, {"frequency_cm-1": 314, "symmetry": "A1", "area_percent_of_strongest": 92, "kinetic_energy_and_motion": "O 89%; stretches Hf–O"}, {"frequency_cm-1": 333, "symmetry": "A1", "area_percent_of_strongest": 71, "kinetic_energy_and_motion": "O 87%; stretches Hf–O"}, {"frequency_cm-1": 380, "symmetry": "A1", "area_percent_of_strongest": 100, "kinetic_energy_and_motion": "O 100%; stretches Hf–O"}, {"frequency_cm-1": 392, "symmetry": "B2", "area_percent_of_strongest": 6, "kinetic_energy_and_motion": "O 92%; stretches Hf–O"}, {"frequency_cm-1": 554, "symmetry": "B2", "area_percent_of_strongest": 71, "kinetic_energy_and_motion": "O 99%; stretches Hf–O"}, {"frequency_cm-1": 599, "symmetry": "A1", "area_percent_of_strongest": 45, "kinetic_energy_and_motion": "O 100%; stretches Hf–O"}, {"frequency_cm-1": 660, "symmetry": "A2", "area_percent_of_strongest": 71, "kinetic_energy_and_motion": "O 99%; stretches Hf–O"}, {"frequency_cm-1": 742, "symmetry": "B2", "area_percent_of_strongest": 1, "kinetic_energy_and_motion": "O 100%; stretches Hf–O"}], "other_lines_cm-1": [126, 127, 139, 143, 152, 230, 235, 244, 258, 273, 310, 324, 326, 382, 410, 462, 487, 488, 531, 586, 639, 684, 698], "optical_modes_by_where_symmetry_allows_them": {"Raman": "9A2", "Raman and infrared": "8A1 + 8B1 + 8B2"}, "mean_electronic_permittivity": 4.7}, "measured": ["Measured on HfO2 (phase not stated): electronic permittivity 4 (from refractive index squared).", "Measured on HfO2 (phase not stated): electronic permittivity 4 (refractive index squared)."], "ground_state": {"method": "r²SCAN", "program": "dft", "energy_above_hull_meV_per_atom": 20, "magnetic_order": "none"}, "notes_on_the_results": {"notes": ["Of the 33 lines, 10 are described in full. What is described has about 66% of the area, and takes in the 8 strongest.", "The line at 314 cm⁻¹ is 92% as strong as the strongest, so a small error could make them change places.", "Polar modes are given at their transverse frequencies, with only the Raman area that is scattered near those. Their longitudinal and oblique waves scatter at other frequencies, up to 789 cm⁻¹, and are left out of the lines, the total and the shares.", "The remaining notes are on the crystal's structure and ground state.", "The crystal lies 20 meV per atom above another structure of this formula, a measured one (COD 1528988) in space group P2_1/c."]}, "run_times": {"this_property": ["r²SCAN DFPT Γ-point phonons, permittivity and Born charges with their ground state (12 atoms, 96 k-points): 3.4 min on 16 vCPUs (AMD EPYC).", "r²SCAN DFPT Raman tensors and χ⁽²⁾ with their ground state (12 atoms, 3×3×3 k-mesh, 6×6×6 k-mesh for the field's response in a reduced basis): 20 min on 16 vCPUs (Intel Xeon).", "Together these used 6.3 vCPU-hours."]}}